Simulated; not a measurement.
{"formula": "CdIn4As4Se", "space_group": "R3m", "property": "infrared spectrum", "method": {"name": "r²SCAN+rVV10, from the harmonic vibrations at Γ and the Born charges, with the response to a field in r²SCAN", "program": "dft", "known_error": "In our tests of r²SCAN on 200 measured infrared and Raman lines of 41 crystals, half of the frequencies were within 1.6% and nine in ten within 7%, soft ones worst, but no intensity was compared with a measurement."}, "notes": ["By symmetry, the optical modes are 9A1 + 9E, seen in both Raman and infrared spectra.", "Only a few kinds of bond are examined in naming a mode's motion, so it may also stretch others.", "The lines are at their harmonic, transverse frequencies. Stability away from Γ wasn't calculated. Intensities are areas, averaged over directions and for a mole of the formula as it's written. A relative one has the largest as 100. Brackets give the direction of the field that is absorbed. Only the main shares of the kinetic energy are given."], "caution": "Some of these results are doubtful; see the notes after them.", "values": {"infrared_active_lines": 18, "strongest_line_cm-1": null}, "structure": {"cell": {"a": 4.299, "c": 52.852}, "sites": [["Cd", "3a", 0, 0, 0], ["In", "3a", 0, 0, 0.1983], ["In", "3a", 0, 0, 0.3986], ["In", "3a", 0, 0, 0.5978], ["In", "3a", 0, 0, 0.7984], ["As", "3a", 0, 0, 0.049], ["As", "3a", 0, 0, 0.2484], ["As", "3a", 0, 0, 0.4488], ["As", "3a", 0, 0, 0.8486], ["Se", "3a", 0, 0, 0.6474]], "relaxed_in": "r²SCAN+rVV10", "starting_structure": "a calculated one, made by putting other elements into a structure from the Materials Project or the Crystallography Open Database and relaxing it with the learned potential PET-OMat"}, "ground_state": {"method": "r²SCAN+rVV10", "program": "dft", "energy_above_hull_meV_per_atom": 8, "magnetic_order": "none"}, "notes_on_the_results": {"notes": ["In r²SCAN+rVV10 the least direct gap is only 0.14 eV, under our limit of 0.3 eV, below which the response to a field may not be converged. So the spectrum's numbers are only as calculated, and none but the number of lines counts as a value.", "The second strongest line, at 216 cm⁻¹, is 86% as strong as the strongest, so a small error could make them change places.", "The Born charges, as means over directions and each element's atoms, are 2.29 for Cd, 2.58 for In, −2.47 for As and −2.72 for Se. A line's dipole needn't follow from the mean Born charges, since their principal values run from −3.66 to −2.25 for Se.", "The highest longitudinal wave lies at 235 cm⁻¹.", "The remaining notes are on the crystal's structure and ground state.", "In r²SCAN+rVV10, a gap as narrow as this crystal's is often half the real one, or less."]}, "run_times": {"this_property": ["r²SCAN+rVV10 finite-difference Γ-point phonons with their ground state (10 atoms, 169 k-points): 2.4 min on 16 vCPUs (AMD EPYC).", "r²SCAN DFPT permittivity and Born charges with their ground state (10 atoms, 169 k-points, 800-point k-mesh for the density and further k-points of its own for the field's response): 3.1 min on 16 vCPUs (AMD EPYC).", "Together these used 87 vCPU-minutes."]}}